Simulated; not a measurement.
{"formula": "ScNiSn", "space_group": "Pnma", "property": "Mössbauer parameters", "of": {"nucleus": "119Sn"}, "method": {"name": "r²SCAN", "program": "dft", "known_error": "In our tests its isomer shifts missed 27 measured ones by 0.12 mm/s on average, and its splittings were typically a quarter off, and too large for tin(II)."}, "notes": ["The parameters are for atoms at rest. Velocities are for the γ ray of 23.87 keV. The splitting has the sign of eQVzz, for the excited level's tabulated quadrupole moment Q of −132 mb (Stone, IAEA, INDC(NDS)-0833, 2021).", "The isomer shift is against CaSnO₃ or SnO₂, from the density at the nucleus by a straight line that is fitted to the measured shifts of 27 sites. How well it ranks similar crystals hasn't been tested.", "Spin–orbit coupling is left out, which can move the gradients at and beside Sn. In our tests it moved some heavy elements' by next to nothing, and Bi's in Bi₂Se₃ by over half."], "values": {"sites": {"Sn": {"isomer_shift_mm_per_s": 1.61, "quadrupole_splitting_mm_per_s": -0.98, "Vzz_1e21_V_per_m2": 11.8, "asymmetry": 0.15, "Vzz_axis": "towards a neighbouring Ni"}}}, "structure": {"cell": {"a": 6.672, "b": 4.348, "c": 7.44}, "sites": [["Sc", "4c", 0.0118, 0.25, 0.2091], ["Ni", "4c", 0.2968, 0.25, 0.9187], ["Sn", "4c", 0.1991, 0.25, 0.589]], "relaxed_in": "r²SCAN", "starting_structure": "a measured one from the Crystallography Open Database"}, "ground_state": {"method": "r²SCAN", "program": "dft", "energy_above_hull_meV_per_atom": 0, "magnetic_order": "none"}, "notes_on_the_results": {"notes": ["By Löwdin's projections, Sn's valence shell holds 1.42 s and 3.41 p electrons, of which the p orbital along the axis of Vzz holds 1.08 electrons, and the two across it 1.17 each on average. These counts move charge from anions to cations, so they compare only between sites with like neighbours, and to about 0.03 electron. In our tests an imbalance of under 0.2 electron followed the gradient poorly. In a few test crystals an s electron was worth about +3.6 mm/s of shift, and a p electron −0.4."]}, "run_times": {"this_property": ["r²SCAN single point with electric field gradients (12 atoms, 840 k-points): 17 s on 16 vCPUs (AMD EPYC).", "r²SCAN single point with electric field gradients (12 atoms, 400 k-points): 27 s on 4 vCPUs (AMD EPYC).", "r²SCAN single point (12 atoms, 400 k-points): 40 s on 4 vCPUs (AMD EPYC).", "Together these used 9.0 vCPU-minutes."]}}